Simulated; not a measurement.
{"formula": "Cs3BeCl5", "space_group": "I4/mcm", "property": "relaxed structure and formation energy", "method": {"name": "r²SCAN+rVV10", "program": "dft"}, "notes": ["A learned potential took the relaxation's first steps, and DFT finished it. No distortion of lower symmetry was looked for, except any that an order of spins or orbitals brings, so the crystal may be unstable against one.", "The hull is built from a list of measured and predicted phases of these elements, in the same method. Most of those were relaxed by a learned potential and then loosely by DFT, which in a few left the potential's cell as it was.", "A label such as Cs1 counts that element's sites, in the structure's order.", "The formation energy is relative to bcc Cs, hcp Be and Cl₂ molecules.", "Our list of phases has no other structure of this formula, so none was compared.", "The gap of a halide in r²SCAN+rVV10 is typically 25 to 35% too narrow, by our tests."], "structure": {"cell": {"a": 9.078, "c": 13.807}, "sites": [["Cs", "4a", 0, 0, 0.25], ["Cs", "8h", 0.1671, 0.6671, 0], ["Be", "4b", 0, 0.5, 0.25], ["Cl", "4c", 0, 0, 0], ["Cl", "16l", 0.1298, 0.6298, 0.3346]], "relaxed_in": "r²SCAN+rVV10", "before_relaxation": {"source": "a calculated one from the Alexandria database", "space_group": "I4/mcm", "cell": {"a": 9.408, "c": 14.047}, "sites": [["Cs", "4a", 0, 0, 0.25], ["Cs", "8h", 0.1708, 0.6708, 0], ["Be", "4b", 0, 0.5, 0.25], ["Cl", "4c", 0, 0, 0], ["Cl", "16l", 0.1252, 0.6252, 0.3347]]}}, "values": {"formation_energy_eV_per_atom": -2.217, "energy_above_hull_meV_per_atom": 3, "cohesive_energy_eV_per_atom": 3.64, "band_gap_eV": 5.98, "gap_is_direct": true, "least_direct_gap_eV": 5.98, "density_g_per_cm3": 3.42, "volume_Å3_per_atom": 31.6, "magnetic_order": "none", "dimensions_of_bonding": 3, "is_polar": false, "nearest_neighbours_Å": {"Be–Cl": 2.03, "Cs–Cl": 3.38}, "neighbours": {"Cs1": "10 Cl (2 at 3.45 and 8 at 3.75 Å)", "Cs2": "8 Cl (2 at 3.38, 2 at 3.47 and 4 at 3.55 Å)", "Be": "4 Cl at 2.03 Å [BeCl₄ tetrahedron]", "Cl1": "6 Cs (4 at 3.38 and 2 at 3.45 Å)", "Cl2": "1 Be at 2.03 Å and 5 Cs (1 at 3.47, 2 at 3.55 and 2 at 3.75 Å)"}, "lowest_mixture_of_other_formulas": [{"formula": "Cs2BeCl4", "space_group": "Pnma", "share_of_atoms": 0.778, "formation_energy_eV_per_atom": -2.184, "structure_is_from": "the Materials Project"}, {"formula": "CsCl", "space_group": "Pm-3m", "share_of_atoms": 0.222, "formation_energy_eV_per_atom": -2.341, "structure_is_from": "the Materials Project"}], "energy_above_that_mixture_meV_per_atom": 3}, "notes_on_the_results": {"notes": ["The relaxed crystal is itself among the listed phases, one built by analogy with a form of Cs₃ZnCl₅.", "No moments survive from a start with parallel spins.", "The band gap is direct, at Γ. The valence bands are as high at the zone-boundary point k = (0, 0, 1), to within 0.01 eV. Here k is in the reciprocal axes of the conventional cell."], "on_the_method": {"known_error": "On compounds with a large volume per atom in our tests, it missed measured formation enthalpies by 0.06 eV per atom and volumes by 1.7% on average. Its competing phases and elements may have used any of our builds. Put on one zero, their energies agreed within 0.13 meV per atom in nine of ten, but about one magnetic run in fifty ended in another state."}}, "run_times": {"relaxation_and_ground_state": ["The learned potential PET-MAD, first guess at the structure, which DFT may not use (18 atoms): 13 s on 4 vCPUs (AMD EPYC).", "r²SCAN+rVV10 single point, 2 runs (18 atoms): 12 s (16 k-points, spin-polarised) and 12 s (75 k-points) on 4 vCPUs (AMD EPYC).", "r²SCAN+rVV10 relaxation (18 atoms, 16 k-points, 5 steps): 9 s on 16 vCPUs (AMD EPYC).", "r²SCAN+rVV10 single point with band energies, 2 runs (18 atoms, 16 k-points): 4 s (bands at 17 k-points) and 12 s (bands at 37 k-points) on 16 vCPUs (AMD EPYC).", "Together these used 9.1 vCPU-minutes."]}}